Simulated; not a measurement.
{"formula": "CrV3(PO4)6", "space_group": "R3", "property": "band gap and magnetic moments under pressure", "method": {"name": "r²SCAN+U (U = 1 eV on Cr and 1 eV on V), from cells of slightly less and more volume with the shape and atoms relaxed, at 0 K", "program": "dft", "known_error": "In our tests of r²SCAN on nine mostly stiff crystals without moments, the gap's dE/d ln V was on average 1.0 eV from the measured one and its dE/dP 7 meV per GPa, though a soft crystal's error per GPa can be many times that, and those tests say nothing of a magnet's slopes."}, "notes": ["The remaining notes are on the crystal's structure and ground state.", "In our tests on oxides, the gap in r²SCAN with a U missed measured ones by 0.5 eV on average, and was about as often too wide as too narrow.", "r²SCAN+U can choose the wrong magnetic order, or give one to a crystal that really has none."], "caution": "Some of these results are doubtful; see the notes after them.", "structure": {"cell": {"a": 8.3, "c": 21.454}, "sites": [["Cr", "3a", 0, 0, 0.0016], ["V", "3a", 0, 0, 0.2211], ["V", "3a", 0, 0, 0.4983], ["V", "3a", 0, 0, 0.7168], ["P", "9b", 0.0038, 0.2824, 0.108], ["P", "9b", -0.0023, 0.7198, 0.6093], ["O", "9b", -0.0112, 0.8136, 0.549], ["O", "9b", 0.064, 0.2099, 0.7634], ["O", "9b", 0.0023, 0.8226, 0.2695], ["O", "9b", 0.0708, 0.218, 0.0538], ["O", "9b", 0.1444, 0.4915, 0.1174], ["O", "9b", 0.1864, 0.7409, 0.6164], ["O", "9b", 0.1557, 0.4753, 0.8352], ["O", "9b", 0.192, 0.7315, 0.3313]], "relaxed_in": "r²SCAN+U (U = 1 eV on Cr and 1 eV on V)", "starting_structure": "a calculated one from the Materials Project"}, "values": {"gap_slope_with_pressure_meV_per_GPa": -4.7, "gap_slope_with_log_volume_eV": 0.3, "least_direct_gap_slope_with_log_volume_eV": 0.48, "log_moment_slope_with_log_volume": 0.14, "hydrostatic_bulk_modulus_GPa": 63.4}, "ground_state": {"method": "r²SCAN+U", "program": "dft", "energy_above_hull_meV_per_atom": 36, "band_gap_eV": 0.9, "magnetic_order": "ferromagnetic", "kind_of_order_is_decided_in_this_method": false}, "notes_on_the_results": {"notes": ["With 2% less and more volume (steps of 0.02 in ln V), and the shape and atoms relaxed, in the same magnetic order, the pressure changes by +1.30 and −1.23 GPa, which is a bulk modulus of 63.4 GPa. Each 1% of volume changes a by 0.30% and c by 0.40%.", "The r²SCAN+U gap changes by −7 meV when squeezed and by +5 meV when stretched, so dE/d ln V is 0.30 eV and dE/dP is −4.7 meV per GPa.", "The least direct gap changes by −11 meV when squeezed and by +9 meV when stretched, so its dE/d ln V is 0.48 eV and its dE/dP is −7.6 meV per GPa.", "The integral of the spin density's size, which is 0.10 μB per atom, changes by −0.24% when squeezed and by +0.31% when stretched, so d ln m/d ln V is 0.14. The net moment doesn't change.", "A slope of under 1 eV in the volume is within the method's error, so even its sign is unsure.", "The remaining notes are on the crystal's structure and ground state.", "The magnetic order is undecided, since the lowest states are too close to rank with confidence. The spins lie 8.3 Å or more apart and hardly couple, so they would be paramagnetic at all but the lowest temperatures."]}, "run_times": {"this_property": ["r²SCAN+U relaxation in a fixed cell, 5 runs (34 atoms, 98 k-points, spin-polarised): from 51 s (3 steps) to 2.0 min (8 steps) on 16 vCPUs (AMD EPYC), summing to 7.2 min.", "r²SCAN+U single point with band energies, 3 runs (34 atoms, 98 k-points, spin-polarised): from 31 s (bands at 16 k-points) to 64 s (bands at 15 k-points) on 16 vCPUs (AMD EPYC), summing to 2.3 min.", "Together these used 2.6 vCPU-hours."]}}